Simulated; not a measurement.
{"formula": "CaCu4In", "space_group": "F-43m", "property": "phonon-limited electrical resistivity", "method": {"name": "Harmonic phonons and their coupling to the electrons by linear response in r²SCAN, without spin–orbit coupling, and then the Boltzmann equation, whose result our own script scales to the converged plasma energy", "program": "dft", "known_error": "In our tests it gave 0.35 to 1.6 times the measured resistivities of 37 compounds, and typically 0.85 times."}, "notes": ["The mesh of phonons stands for a supercell 12 Å wide. The electrons' smearing of 0.4 eV, with which the phonons were calculated, can hide a weak charge-density wave. For the sums over the Fermi surface, the phonons and their coupling were interpolated onto a much denser mesh.", "The wire is a square one along an edge of the cubic cell, whose walls scatter every electron diffusely. Wires in other directions may differ: in our two tests on cubic metals, they gave up to 7% more in NiAl, and about twice as much in ReO₃.", "In our tests on 20 superconductors, λ in r²SCAN was typically 1.5 times the value inferred from experiment."], "caution": "Some of these results are doubtful; see the notes after them.", "values": {"resistivity_300K_microohm_cm": 14, "resistivity_rise_300K_percent_per_K": 0.36, "resistivity_77K_microohm_cm": 2.5, "resistivity_of_8nm_wire_along_best_of_three_axes_300K_microohm_cm": 28, "current_weighted_mean_free_path_300K_nm": 9.2, "drude_lifetime_300K_fs": 13, "electronic_thermal_conductivity_by_wiedemann_franz_300K_W_per_m_K": 51, "plasma_energy_eV": 5.1, "root_mean_square_fermi_speed_1e6_m_per_s": 0.57, "states_of_both_spins_at_fermi_level_per_eV_per_atom": 0.49, "electron_phonon_coupling_lambda": 0.35, "transport_electron_phonon_coupling": 0.34, "phonon_energy_below_which_half_of_the_transport_coupling_lies_meV": 14, "phonon_energy_below_which_half_of_the_resistivity_at_77K_lies_meV": 13}, "structure": {"cell": {"a": 7.186}, "sites": [["Ca", "4a", 0, 0, 0], ["Cu", "16e", 0.6243, 0.6243, 0.6243], ["In", "4c", 0.25, 0.25, 0.25]], "relaxed_in": "r²SCAN", "starting_structure": "a calculated one from the Materials Project"}, "ground_state": {"method": "r²SCAN", "program": "dft", "energy_above_hull_meV_per_atom": 22, "magnetic_order": "none"}, "notes_on_the_results": {"notes": ["The density of states is averaged over much less than 0.1 eV, and a mean over that range differs from it.", "In μΩ cm, the resistivity is 1207 times the transport coupling, λ_tr, over the square of the plasma energy in eV, times 0.97 for how fully 300 K excites the phonons, and times 0.96 for the rest: the current favours the states that scatter least, and the bands change within kT of the Fermi level. The rise with temperature and the value at 77 K are by Ziman's formula, which at 77 K lay 10 to 80% above the full Boltzmann equation in our tests.", "The mean free path isn't scaled to the converged plasma energy, and its convergence with the mesh for the Fermi surface wasn't checked. With an eighth of the points on the mesh for the Fermi surface, the resistivity comes out within 1%, and the wire's differs by under 1%. The full mesh's density of states is within 3% of the converged one. The phonons' own mesh wasn't refined. At q = (0.5, 0.5, 0.5) in the reciprocal axes of the cell that is given, where a distortion would double the primitive cell, the phonons are merely interpolated, so an instability there could be missed."]}, "run_times": {"this_property": ["r²SCAN single point, 2 runs (6 atoms): 2 s (5×5×5 k-mesh) and 4 s (1,024 k-points) on 4 vCPUs (AMD EPYC).", "r²SCAN relaxation (6 atoms, 432 k-points, 2 steps): 4 s on 4 vCPUs (AMD EPYC).", "r²SCAN DFPT electron–phonon coupling with its ground state, Boltzmann resistivity and Eliashberg equations (6 atoms, 432 k-points, 16-point q-mesh, 8,192-point fine k- and q-mesh): 29 min on 16 vCPUs (Intel Xeon).", "Together these used 7.7 vCPU-hours."]}}